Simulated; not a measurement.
{"material": "amorphous In₀.₈La₀.₂O₁.₅ on 4H-SiC", "family": "amorphous insulators on GaN and silicon carbide", "design": {"channel": "4H-SiC", "host": "In", "guest": "La", "share": 0.2, "nitrogen": 0}, "what": "one periodic stack of amorphous In₀.₈La₀.₂O₁.₅ and 4H-SiC(0001), with two interfaces", "formula": "In32La8C120H24O72Si120", "method": "Quenched from the melt with the learned potential PET-MAD, and partly relaxed in r²SCAN with the channel's inner planes held. The barriers use this stack's line-up, HSE06 edges for the channel, and dielectric-dependent PBE0 edges for the vibrating glass. The channel is two mirrored halves, whose backs are capped with hydrogen and face each other across a gap.", "check_against_measurements": {"summary": "Barriers for holes were compared with 18 photoemission values from three groups, mostly of simple oxides on GaN. A change of insulator within one group's values was 0.63 eV off, against 1.03 eV for predicting no change, but among the metal oxides alone it was hardly better than predicting no change. Barriers for electrons failed the same check (1.6 eV off, no better than no change), and oxynitrides, the interface's own dipole and the other properties are unchecked.", "properties": {"barrier for holes": {"bar": "missed, with an error in a change of 0.63 eV, where 0.5 was allowed and predicting no change gives 1.03", "least_change_taken_as_resolved": "0.65 eV"}}, "failed": {"barrier for electrons": "an error in a change of 1.63 eV, against a bar of 0.50 and 1.60 for predicting no change"}}, "known_limit": "Against 12 measured cases on GaN and SiC, ten of this method's conduction edges were within about 0.8 eV, as often high as low. MgO's was about 3 eV too low, and that of an oxide of Al and Ti 1.5 eV too high. So a change in the barrier for electrons between insulators was no better than predicting none.", "caveats": ["By our own rule, a cell is partly crystallised if its cations' strongest Bragg peak is over half a perfect crystal's. Glassy ones have 0.15 to 0.4 of it, and some lie between.", "The hybrid's gaps of these glasses can miss those of real films by about 2 eV either way. Silica's is 9.9 eV against a measured 8.9 (Afanas'ev and Stesmans, 2000), and MgO's barriers on GaN are 2.3 eV for holes and 0.1 for electrons, against a measured 1.2 and 2.8 (Supardan and colleagues, 2019)."], "quench_ps": 13.8, "partly_crystallised": false, "strongest_bragg_peak_of_the_cations": 0.37, "barriers_ev": {"electrons": -2.381, "holes": 2.425}, "r2scan_gap_at_one_k_point_ev": 0.695, "largest_force_left_ev_angstrom": 0.489, "structure_from_learned_potential": {"lattice_angstrom": [[9.228, 5.328, 0.0], [-9.228, 5.328, 0.0], [0.0, 0.0, 45.069]], "sites_fractional": [["Si", 0.997, 0.501, 0.6091], ["Si", 0.1649, 0.8332, 0.6086], ["Si", 0.9961, 0.9992, 0.6085], ["Si", 0.16, 0.3299, 0.6087], ["Si", 0.3282, 0.6587, 0.6088], ["Si", 0.3303, 0.168, 0.6082], ["Si", 0.5019, 0.5004, 0.6077], ["Si", 0.6622, 0.8352, 0.6079], ["Si", 0.4984, 0.0057, 0.6078], ["Si", 0.6634, 0.3335, 0.6088], ["Si", 0.8305, 0.668, 0.6095], ["Si", 0.8309, 0.1681, 0.6089], ["C", 0.1642, 0.6659, 0.5949], ["C", 0.3298, 0.0008, 0.5942], ["C", 0.1629, 0.1651, 0.5944], ["C", 0.3305, 0.4953, 0.5942], ["C", 0.4941, 0.8332, 0.5948], ["C", 0.4981, 0.3315, 0.5939], ["C", 0.6667, 0.6698, 0.5941], ["C", 0.8315, 0.0018, 0.5945], ["C", 0.6665, 0.1688, 0.5941], ["C", 0.8304, 0.501, 0.595], ["C", 0.9982, 0.8334, 0.5947], ["C", 0.9967, 0.3346, 0.5945], ["Si", 0.1662, 0.6664, 0.5527], ["Si", 0.3325, 0.0001, 0.5524], ["Si", 0.1661, 0.1664, 0.5525], ["Si", 0.3326, 0.499, 0.5525], ["Si", 0.4987, 0.8331, 0.5527], ["Si", 0.4996, 0.3327, 0.5523], ["Si", 0.667, 0.6674, 0.5524], ["Si", 0.8332, 0.0005, 0.5525], ["Si", 0.667, 0.1672, 0.5524], ["Si", 0.8327, 0.5001, 0.5528], ["Si", 0.9996, 0.8333, 0.5526], ["Si", 0.9994, 0.3337, 0.5526], ["C", 0.1667, 0.5, 0.5383], ["C", 0.3333, 0.8333, 0.5383], ["C", 0.1667, 1.0, 0.5383], ["C", 0.3333, 0.3333, 0.5383], ["C", 0.5, 0.6667, 0.5383], ["C", 0.5, 0.1667, 0.5383], ["C", 0.6667, 0.5, 0.5383], ["C", 0.8333, 0.8333, 0.5383], ["C", 0.6667, 1.0, 0.5383], ["C", 0.8333, 0.3333, 0.5383], ["C", 0.0, 0.6667, 0.5383], ["C", 0.0, 0.1667, 0.5383], ["Si", 0.1667, 0.5, 0.4963], ["Si", 0.3333, 0.8333, 0.4963], ["Si", 0.1667, 1.0, 0.4963], ["Si", 0.3333, 0.3333, 0.4963], ["Si", 0.5, 0.6667, 0.4963], ["Si", 0.5, 0.1667, 0.4963], ["Si", 0.6667, 0.5, 0.4963], ["Si", 0.8333, 0.8333, 0.4963], ["Si", 0.6667, 1.0, 0.4963], ["Si", 0.8333, 0.3333, 0.4963], ["Si", 0.0, 0.6667, 0.4963], ["Si", 0.0, 0.1667, 0.4963], ["C", 0.1667, 0.6667, 0.4823], ["C", 0.3333, 0.0, 0.4823], ["C", 0.1667, 0.1667, 0.4823], ["C", 0.3333, 0.5, 0.4823], ["C", 0.5, 0.8333, 0.4823], ["C", 0.5, 0.3333, 0.4823], ["C", 0.6667, 0.6667, 0.4823], ["C", 0.8333, 0.0, 0.4823], ["C", 0.6667, 0.1667, 0.4823], ["C", 0.8333, 0.5, 0.4823], ["C", 0.0, 0.8333, 0.4823], ["C", 0.0, 0.3333, 0.4823], ["Si", 0.1667, 0.6667, 0.4404], ["Si", 0.3333, 0.0, 0.4404], ["Si", 0.1667, 0.1667, 0.4404], ["Si", 0.3333, 0.5, 0.4404], ["Si", 0.5, 0.8333, 0.4404], ["Si", 0.5, 0.3333, 0.4404], ["Si", 0.6667, 0.6667, 0.4404], ["Si", 0.8333, 0.0, 0.4404], ["Si", 0.6667, 0.1667, 0.4404], ["Si", 0.8333, 0.5, 0.4404], ["Si", 0.0, 0.8333, 0.4404], ["Si", 0.0, 0.3333, 0.4404], ["C", 1.0, 0.5, 0.4266], ["C", 0.1667, 0.8333, 0.4266], ["C", 0.0, 0.0, 0.4266], ["C", 0.1667, 0.3333, 0.4266], ["C", 0.3333, 0.6667, 0.4266], ["C", 0.3333, 0.1667, 0.4266], ["C", 0.5, 0.5, 0.4266], ["C", 0.6667, 0.8333, 0.4266], ["C", 0.5, 1.0, 0.4266], ["C", 0.6667, 0.3333, 0.4266], ["C", 0.8333, 0.6667, 0.4266], ["C", 0.8333, 0.1667, 0.4266], ["Si", 1.0, 0.5, 0.3846], ["Si", 0.1667, 0.8333, 0.3846], ["Si", 0.0, 0.0, 0.3846], ["Si", 0.1667, 0.3333, 0.3846], ["Si", 0.3333, 0.6667, 0.3846], ["Si", 0.3333, 0.1667, 0.3846], ["Si", 0.5, 0.5, 0.3846], ["Si", 0.6667, 0.8333, 0.3846], ["Si", 0.5, 1.0, 0.3846], ["Si", 0.6667, 0.3333, 0.3846], ["Si", 0.8333, 0.6667, 0.3846], ["Si", 0.8333, 0.1667, 0.3846], ["C", 0.1667, 0.6667, 0.3706], ["C", 0.3333, 0.0, 0.3706], ["C", 0.1667, 0.1667, 0.3706], ["C", 0.3333, 0.5, 0.3706], ["C", 0.5, 0.8333, 0.3706], ["C", 0.5, 0.3333, 0.3706], ["C", 0.6667, 0.6667, 0.3706], ["C", 0.8333, 0.0, 0.3706], ["C", 0.6667, 0.1667, 0.3706], ["C", 0.8333, 0.5, 0.3706], ["C", 0.0, 0.8333, 0.3706], ["C", 0.0, 0.3333, 0.3706], ["H", 0.1667, 0.6667, 0.3468], ["H", 0.3333, 0.0, 0.3468], ["H", 0.1667, 0.1667, 0.3468], ["H", 0.3333, 0.5, 0.3468], ["H", 0.5, 0.8333, 0.3468], ["H", 0.5, 0.3333, 0.3468], ["H", 0.6667, 0.6667, 0.3468], ["H", 0.8333, 0.0, 0.3468], ["H", 0.6667, 0.1667, 0.3468], ["H", 0.8333, 0.5, 0.3468], ["H", 0.0, 0.8333, 0.3468], ["H", 0.0, 0.3333, 0.3468], ["Si", 0.9994, 0.5001, 0.0003], ["Si", 0.1685, 0.8321, 0.0009], ["Si", 0.9978, 0.997, 0.0005], ["Si", 0.1684, 0.3332, 0.998], ["Si", 0.3327, 0.667, 0.0005], ["Si", 0.3308, 0.1618, 0.9964], ["Si", 0.5019, 0.5013, 0.9998], ["Si", 0.6656, 0.8304, 0.0007], ["Si", 0.5026, 0.9998, 0.9986], ["Si", 0.6682, 0.3373, 0.9976], ["Si", 0.836, 0.67, 0.0012], ["Si", 0.8363, 0.1682, 0.9994], ["C", 0.1661, 0.6649, 0.0147], ["C", 0.3362, 0.0012, 0.013], ["C", 0.1673, 0.1659, 0.0124], ["C", 0.3331, 0.4993, 0.0134], ["C", 0.5004, 0.8336, 0.0139], ["C", 0.4981, 0.3303, 0.0121], ["C", 0.6679, 0.6665, 0.0147], ["C", 0.8322, 0.9996, 0.014], ["C", 0.6685, 0.1693, 0.0124], ["C", 0.8327, 0.5006, 0.0137], ["C", 0.0022, 0.8345, 0.0149], ["C", 0.0026, 0.3339, 0.0135], ["Si", 0.1665, 0.6661, 0.0561], ["Si", 0.3343, 0.001, 0.0552], ["Si", 0.1674, 0.1669, 0.055], ["Si", 0.3328, 0.4994, 0.0554], ["Si", 0.5, 0.8336, 0.0557], ["Si", 0.4993, 0.332, 0.0548], ["Si", 0.6667, 0.6665, 0.0561], ["Si", 0.8331, 0.0001, 0.0558], ["Si", 0.6668, 0.1674, 0.055], ["Si", 0.8328, 0.4996, 0.0556], ["Si", 0.0004, 0.8337, 0.0562], ["Si", 0.0008, 0.3334, 0.0555], ["C", 0.1667, 0.5, 0.0697], ["C", 0.3333, 0.8333, 0.0697], ["C", 0.1667, 1.0, 0.0697], ["C", 0.3333, 0.3333, 0.0697], ["C", 0.5, 0.6667, 0.0697], ["C", 0.5, 0.1667, 0.0697], ["C", 0.6667, 0.5, 0.0697], ["C", 0.8333, 0.8333, 0.0697], ["C", 0.6667, 1.0, 0.0697], ["C", 0.8333, 0.3333, 0.0697], ["C", 0.0, 0.6667, 0.0697], ["C", 0.0, 0.1667, 0.0697], ["Si", 0.1667, 0.5, 0.1117], ["Si", 0.3333, 0.8333, 0.1117], ["Si", 0.1667, 1.0, 0.1117], ["Si", 0.3333, 0.3333, 0.1117], ["Si", 0.5, 0.6667, 0.1117], ["Si", 0.5, 0.1667, 0.1117], ["Si", 0.6667, 0.5, 0.1117], ["Si", 0.8333, 0.8333, 0.1117], ["Si", 0.6667, 1.0, 0.1117], ["Si", 0.8333, 0.3333, 0.1117], ["Si", 0.0, 0.6667, 0.1117], ["Si", 0.0, 0.1667, 0.1117], ["C", 0.1667, 0.6667, 0.1257], ["C", 0.3333, 0.0, 0.1257], ["C", 0.1667, 0.1667, 0.1257], ["C", 0.3333, 0.5, 0.1257], ["C", 0.5, 0.8333, 0.1257], ["C", 0.5, 0.3333, 0.1257], ["C", 0.6667, 0.6667, 0.1257], ["C", 0.8333, 0.0, 0.1257], ["C", 0.6667, 0.1667, 0.1257], ["C", 0.8333, 0.5, 0.1257], ["C", 0.0, 0.8333, 0.1257], ["C", 0.0, 0.3333, 0.1257], ["Si", 0.1667, 0.6667, 0.1676], ["Si", 0.3333, 0.0, 0.1676], ["Si", 0.1667, 0.1667, 0.1676], ["Si", 0.3333, 0.5, 0.1676], ["Si", 0.5, 0.8333, 0.1676], ["Si", 0.5, 0.3333, 0.1676], ["Si", 0.6667, 0.6667, 0.1676], ["Si", 0.8333, 0.0, 0.1676], ["Si", 0.6667, 0.1667, 0.1676], ["Si", 0.8333, 0.5, 0.1676], ["Si", 0.0, 0.8333, 0.1676], ["Si", 0.0, 0.3333, 0.1676], ["C", 1.0, 0.5, 0.1814], ["C", 0.1667, 0.8333, 0.1814], ["C", 0.0, 0.0, 0.1814], ["C", 0.1667, 0.3333, 0.1814], ["C", 0.3333, 0.6667, 0.1814], ["C", 0.3333, 0.1667, 0.1814], ["C", 0.5, 0.5, 0.1814], ["C", 0.6667, 0.8333, 0.1814], ["C", 0.5, 1.0, 0.1814], ["C", 0.6667, 0.3333, 0.1814], ["C", 0.8333, 0.6667, 0.1814], ["C", 0.8333, 0.1667, 0.1814], ["Si", 1.0, 0.5, 0.2235], ["Si", 0.1667, 0.8333, 0.2235], ["Si", 0.0, 0.0, 0.2235], ["Si", 0.1667, 0.3333, 0.2235], ["Si", 0.3333, 0.6667, 0.2235], ["Si", 0.3333, 0.1667, 0.2235], ["Si", 0.5, 0.5, 0.2235], ["Si", 0.6667, 0.8333, 0.2235], ["Si", 0.5, 1.0, 0.2235], ["Si", 0.6667, 0.3333, 0.2235], ["Si", 0.8333, 0.6667, 0.2235], ["Si", 0.8333, 0.1667, 0.2235], ["C", 0.1667, 0.6667, 0.2375], ["C", 0.3333, 0.0, 0.2375], ["C", 0.1667, 0.1667, 0.2375], ["C", 0.3333, 0.5, 0.2375], ["C", 0.5, 0.8333, 0.2375], ["C", 0.5, 0.3333, 0.2375], ["C", 0.6667, 0.6667, 0.2375], ["C", 0.8333, 0.0, 0.2375], ["C", 0.6667, 0.1667, 0.2375], ["C", 0.8333, 0.5, 0.2375], ["C", 0.0, 0.8333, 0.2375], ["C", 0.0, 0.3333, 0.2375], ["H", 0.1667, 0.6667, 0.2612], ["H", 0.3333, 0.0, 0.2612], ["H", 0.1667, 0.1667, 0.2612], ["H", 0.3333, 0.5, 0.2612], ["H", 0.5, 0.8333, 0.2612], ["H", 0.5, 0.3333, 0.2612], ["H", 0.6667, 0.6667, 0.2612], ["H", 0.8333, 0.0, 0.2612], ["H", 0.6667, 0.1667, 0.2612], ["H", 0.8333, 0.5, 0.2612], ["H", 0.0, 0.8333, 0.2612], ["H", 0.0, 0.3333, 0.2612], ["In", 0.4518, 0.1771, 0.7845], ["O", 0.8362, 0.6743, 0.646], ["O", 0.0957, 0.3259, 0.826], ["O", 0.1658, 0.834, 0.6454], ["O", 0.5119, 0.9485, 0.899], ["In", 0.0144, 0.6709, 0.6762], ["In", 0.6927, 0.9597, 0.8718], ["O", 0.8437, 0.6825, 0.9649], ["O", 0.5511, 0.6728, 0.6943], ["O", 0.3263, 0.1701, 0.6452], ["O", 0.1813, 0.5633, 0.8673], ["O", 0.9266, 0.9038, 0.7952], ["In", 0.4821, 0.6812, 0.7375], ["O", 0.6718, 0.3346, 0.7686], ["O", 0.5101, 0.8845, 0.7246], ["La", 0.6851, 0.1814, 0.9264], ["In", 0.8542, 0.5111, 0.7888], ["O", 0.5289, 0.2225, 0.8301], ["O", 0.1852, 0.0966, 0.8264], ["O", 0.3288, 0.99, 0.6972], ["O", 0.5362, 0.2512, 0.8973], ["O", 0.5419, 0.9668, 0.8371], ["La", 0.4239, 0.3705, 0.9259], ["La", 0.7349, 0.1061, 0.7393], ["O", 0.7336, 0.6098, 0.9081], ["In", 0.1599, 0.9986, 0.6739], ["O", 0.7917, 0.1159, 0.7905], ["O", 0.4471, 0.3151, 0.7104], ["O", 0.3309, 0.6706, 0.9644], ["O", 0.3212, 0.6376, 0.6446], ["O", 0.602, 0.775, 0.7795], ["In", 0.8691, 0.5515, 0.9344], ["In", 0.3137, 0.8818, 0.7387], ["In", 0.8272, 0.3385, 0.6737], ["O", 0.5048, 0.0231, 0.7725], ["In", 0.546, 0.5554, 0.7881], ["O", 0.6599, 0.3283, 0.6454], ["In", 0.7942, 0.7868, 0.8296], ["O", 0.1678, 0.3311, 0.961], ["O", 0.9941, 0.4991, 0.9641], ["In", 0.1817, 0.9368, 0.9304], ["O", 0.9878, 0.7893, 0.8461], ["In", 0.4597, 0.0702, 0.8675], ["O", 0.2468, 0.9644, 0.8816], ["O", 0.0258, 0.9756, 0.9105], ["In", 0.9918, 0.1425, 0.9351], ["O", 0.6584, 0.8169, 0.9644], ["O", 0.7063, 0.568, 0.816], ["In", 0.4866, 0.182, 0.6755], ["In", 0.9738, 0.1497, 0.6762], ["In", 0.1733, 0.5472, 0.8032], ["O", 0.5125, 0.9971, 0.9621], ["In", 0.2439, 0.2476, 0.7401], ["O", 0.1861, 0.6909, 0.707], ["In", 0.66, 0.4214, 0.7262], ["O", 0.3738, 0.5591, 0.8171], ["O", 0.8672, 0.4213, 0.8307], ["O", 0.6774, 0.3498, 0.9608], ["O", 0.6531, 0.2182, 0.7048], ["O", 0.8451, 0.1726, 0.963], ["In", 0.0715, 0.004, 0.8661], ["O", 0.7695, 0.9726, 0.9155], ["In", 0.464, 0.8433, 0.7991], ["La", 0.1611, 0.5258, 0.927], ["In", 0.2976, 0.3227, 0.829], ["O", 0.6565, 0.8444, 0.6438], ["In", 0.4064, 0.6036, 0.8654], ["O", 0.8598, 0.5092, 0.7043], ["La", 0.347, 0.4364, 0.6766], ["O", 0.4139, 0.6217, 0.9112], ["O", 0.1705, 0.8199, 0.9655], ["O", 0.38, 0.3313, 0.7834], ["In", 0.9821, 0.1226, 0.8027], ["O", 0.8153, 0.9725, 0.7039], ["O", 0.5064, 0.5061, 0.9641], ["O", 0.0071, 0.4468, 0.7723], ["O", 0.1444, 0.3154, 0.6447], ["O", 0.244, 0.0103, 0.7648], ["O", 0.8903, 0.0086, 0.8476], ["O", 0.6587, 0.6012, 0.7469], ["La", 0.4491, 0.8341, 0.6745], ["O", 0.99, 0.9961, 0.6454], ["In", 0.7095, 0.1915, 0.8209], ["O", 0.9908, 0.5038, 0.6458], ["In", 0.1358, 0.7353, 0.8666], ["O", 0.5003, 0.0245, 0.6438], ["O", 0.832, 0.1741, 0.6457], ["In", 0.5008, 0.8193, 0.9366], ["O", 0.0769, 0.2921, 0.9007], ["O", 0.96, 0.3034, 0.705], ["O", 0.8678, 0.4152, 0.9007], ["O", 0.5165, 0.4994, 0.643], ["O", 0.0369, 0.1333, 0.7576], ["In", 0.8045, 0.8066, 0.9327], ["In", 0.0947, 0.4954, 0.7299], ["O", 0.9853, 0.7113, 0.7703], ["La", 0.6907, 0.4506, 0.8662], ["O", 0.758, 0.1822, 0.8668], ["In", 0.7639, 0.7871, 0.6744], ["O", 0.623, 0.7497, 0.8565], ["O", 0.0808, 0.7092, 0.9118], ["O", 0.3209, 0.1515, 0.9591], ["O", 0.4219, 0.4116, 0.8666], ["O", 0.1605, 0.1709, 0.697], ["O", 0.9748, 0.8274, 0.6965], ["In", 0.1144, 0.8748, 0.8014], ["O", 0.9857, 0.9847, 0.9643], ["In", 0.9797, 0.3499, 0.866], ["La", 0.8968, 0.8546, 0.7442], ["O", 0.2856, 0.4686, 0.7312], ["O", 0.3078, 0.7028, 0.7672], ["O", 0.22, 0.7621, 0.8211]]}, "structure_after_r2scan": {"lattice_angstrom": [[9.228, 5.328, 0.0], [-9.228, 5.328, 0.0], [0.0, 0.0, 45.069]], "sites_fractional": [["Si", 0.9995, 0.5013, 0.6085], ["Si", 0.1676, 0.8341, 0.6081], ["Si", 0.998, 0.9993, 0.6082], ["Si", 0.1623, 0.3309, 0.6084], ["Si", 0.3309, 0.6605, 0.6088], ["Si", 0.333, 0.169, 0.6079], ["Si", 0.5044, 0.5012, 0.6076], ["Si", 0.6646, 0.8355, 0.608], ["Si", 0.5005, 0.0067, 0.6076], ["Si", 0.666, 0.3343, 0.6087], ["Si", 0.8326, 0.6682, 0.6094], ["Si", 0.8331, 0.1678, 0.6086], ["C", 0.1666, 0.6665, 0.5948], ["C", 0.332, 0.0017, 0.5941], ["C", 0.1648, 0.1657, 0.5945], ["C", 0.3328, 0.4967, 0.5944], ["C", 0.4966, 0.8343, 0.5951], ["C", 0.5004, 0.3327, 0.594], ["C", 0.6685, 0.6704, 0.5943], ["C", 0.8331, 0.0015, 0.5946], ["C", 0.6686, 0.1694, 0.5941], ["C", 0.8325, 0.5015, 0.5951], ["C", 0.0, 0.8336, 0.5948], ["C", 0.9984, 0.3346, 0.5944], ["Si", 0.1666, 0.6665, 0.5525], ["Si", 0.3328, 0.0002, 0.5522], ["Si", 0.1664, 0.1663, 0.5524], ["Si", 0.333, 0.4991, 0.5525], ["Si", 0.4991, 0.8333, 0.5527], ["Si", 0.5001, 0.3328, 0.5522], ["Si", 0.6674, 0.6675, 0.5524], ["Si", 0.8334, 0.0004, 0.5524], ["Si", 0.6674, 0.1674, 0.5523], ["Si", 0.8329, 0.5002, 0.5527], ["Si", 0.9998, 0.8333, 0.5525], ["Si", 0.9996, 0.3336, 0.5524], ["C", 0.1667, 0.5, 0.5383], ["C", 0.3333, 0.8333, 0.5383], ["C", 0.1667, 1.0, 0.5383], ["C", 0.3333, 0.3333, 0.5383], ["C", 0.5, 0.6667, 0.5383], ["C", 0.5, 0.1667, 0.5383], ["C", 0.6667, 0.5, 0.5383], ["C", 0.8333, 0.8333, 0.5383], ["C", 0.6667, 1.0, 0.5383], ["C", 0.8333, 0.3333, 0.5383], ["C", 0.0, 0.6667, 0.5383], ["C", 0.0, 0.1667, 0.5383], ["Si", 0.1667, 0.5, 0.4963], ["Si", 0.3333, 0.8333, 0.4963], ["Si", 0.1667, 1.0, 0.4963], ["Si", 0.3333, 0.3333, 0.4963], ["Si", 0.5, 0.6667, 0.4963], ["Si", 0.5, 0.1667, 0.4963], ["Si", 0.6667, 0.5, 0.4963], ["Si", 0.8333, 0.8333, 0.4963], ["Si", 0.6667, 1.0, 0.4963], ["Si", 0.8333, 0.3333, 0.4963], ["Si", 0.0, 0.6667, 0.4963], ["Si", 0.0, 0.1667, 0.4963], ["C", 0.1667, 0.6667, 0.4823], ["C", 0.3333, 0.0, 0.4823], ["C", 0.1667, 0.1667, 0.4823], ["C", 0.3333, 0.5, 0.4823], ["C", 0.5, 0.8333, 0.4823], ["C", 0.5, 0.3333, 0.4823], ["C", 0.6667, 0.6667, 0.4823], ["C", 0.8333, 0.0, 0.4823], ["C", 0.6667, 0.1667, 0.4823], ["C", 0.8333, 0.5, 0.4823], ["C", 0.0, 0.8333, 0.4823], ["C", 0.0, 0.3333, 0.4823], ["Si", 0.1667, 0.6667, 0.4404], ["Si", 0.3333, 0.0, 0.4404], ["Si", 0.1667, 0.1667, 0.4404], ["Si", 0.3333, 0.5, 0.4404], ["Si", 0.5, 0.8333, 0.4404], ["Si", 0.5, 0.3333, 0.4404], ["Si", 0.6667, 0.6667, 0.4404], ["Si", 0.8333, 0.0, 0.4404], ["Si", 0.6667, 0.1667, 0.4404], ["Si", 0.8333, 0.5, 0.4404], ["Si", 0.0, 0.8333, 0.4404], ["Si", 0.0, 0.3333, 0.4404], ["C", 1.0, 0.5, 0.4266], ["C", 0.1667, 0.8333, 0.4266], ["C", 0.0, 0.0, 0.4266], ["C", 0.1667, 0.3333, 0.4266], ["C", 0.3333, 0.6667, 0.4266], ["C", 0.3333, 0.1667, 0.4266], ["C", 0.5, 0.5, 0.4266], ["C", 0.6667, 0.8333, 0.4266], ["C", 0.5, 1.0, 0.4266], ["C", 0.6667, 0.3333, 0.4266], ["C", 0.8333, 0.6667, 0.4266], ["C", 0.8333, 0.1667, 0.4266], ["Si", 1.0, 0.5, 0.3846], ["Si", 0.1667, 0.8333, 0.3846], ["Si", 0.0, 0.0, 0.3846], ["Si", 0.1667, 0.3333, 0.3846], ["Si", 0.3333, 0.6667, 0.3846], ["Si", 0.3333, 0.1667, 0.3846], ["Si", 0.5, 0.5, 0.3846], ["Si", 0.6667, 0.8333, 0.3846], ["Si", 0.5, 1.0, 0.3846], ["Si", 0.6667, 0.3333, 0.3846], ["Si", 0.8333, 0.6667, 0.3846], ["Si", 0.8333, 0.1667, 0.3846], ["C", 0.1667, 0.6667, 0.3706], ["C", 0.3333, 0.0, 0.3706], ["C", 0.1667, 0.1667, 0.3706], ["C", 0.3333, 0.5, 0.3706], ["C", 0.5, 0.8333, 0.3706], ["C", 0.5, 0.3333, 0.3706], ["C", 0.6667, 0.6667, 0.3706], ["C", 0.8333, 0.0, 0.3706], ["C", 0.6667, 0.1667, 0.3706], ["C", 0.8333, 0.5, 0.3706], ["C", 0.0, 0.8333, 0.3706], ["C", 0.0, 0.3333, 0.3706], ["H", 0.1667, 0.6667, 0.3468], ["H", 0.3333, 0.0, 0.3468], ["H", 0.1667, 0.1667, 0.3468], ["H", 0.3333, 0.5, 0.3468], ["H", 0.5, 0.8333, 0.3468], ["H", 0.5, 0.3333, 0.3468], ["H", 0.6667, 0.6667, 0.3468], ["H", 0.8333, 0.0, 0.3468], ["H", 0.6667, 0.1667, 0.3468], ["H", 0.8333, 0.5, 0.3468], ["H", 0.0, 0.8333, 0.3468], ["H", 0.0, 0.3333, 0.3468], ["Si", 0.9986, 0.4967, 0.9995], ["Si", 0.1612, 0.8282, 0.0007], ["Si", 0.9953, 0.9922, 0.0007], ["Si", 0.1681, 0.3312, 0.9988], ["Si", 0.3319, 0.6667, 0.0005], ["Si", 0.3311, 0.1614, 0.9984], ["Si", 0.5004, 0.5012, 0.9999], ["Si", 0.6647, 0.831, 0.001], ["Si", 0.4972, 0.9983, 0.9983], ["Si", 0.6641, 0.3328, 0.9977], ["Si", 0.8326, 0.6642, 0.0014], ["Si", 0.8372, 0.1644, 0.9997], ["C", 0.164, 0.6633, 0.0141], ["C", 0.3314, 0.997, 0.013], ["C", 0.1651, 0.1629, 0.0126], ["C", 0.3324, 0.4989, 0.0134], ["C", 0.4991, 0.8338, 0.0137], ["C", 0.4974, 0.3306, 0.0127], ["C", 0.6664, 0.6657, 0.0144], ["C", 0.8316, 0.9971, 0.0144], ["C", 0.6667, 0.1656, 0.0118], ["C", 0.8315, 0.4961, 0.0133], ["C", 0.9978, 0.8299, 0.0152], ["C", 0.0018, 0.3321, 0.0134], ["Si", 0.1659, 0.6657, 0.0559], ["Si", 0.3333, 0.9997, 0.0554], ["Si", 0.1666, 0.1661, 0.0553], ["Si", 0.3327, 0.4995, 0.0555], ["Si", 0.4999, 0.8339, 0.0557], ["Si", 0.4994, 0.3325, 0.0552], ["Si", 0.6666, 0.6665, 0.0561], ["Si", 0.8329, 0.9995, 0.056], ["Si", 0.6665, 0.1665, 0.0549], ["Si", 0.8328, 0.4988, 0.0555], ["Si", 0.9995, 0.8328, 0.0564], ["Si", 0.0007, 0.3334, 0.0555], ["C", 0.1667, 0.5, 0.0697], ["C", 0.3333, 0.8333, 0.0697], ["C", 0.1667, 1.0, 0.0697], ["C", 0.3333, 0.3333, 0.0697], ["C", 0.5, 0.6667, 0.0697], ["C", 0.5, 0.1667, 0.0697], ["C", 0.6667, 0.5, 0.0697], ["C", 0.8333, 0.8333, 0.0697], ["C", 0.6667, 1.0, 0.0697], ["C", 0.8333, 0.3333, 0.0697], ["C", 0.0, 0.6667, 0.0697], ["C", 0.0, 0.1667, 0.0697], ["Si", 0.1667, 0.5, 0.1117], ["Si", 0.3333, 0.8333, 0.1117], ["Si", 0.1667, 1.0, 0.1117], ["Si", 0.3333, 0.3333, 0.1117], ["Si", 0.5, 0.6667, 0.1117], ["Si", 0.5, 0.1667, 0.1117], ["Si", 0.6667, 0.5, 0.1117], ["Si", 0.8333, 0.8333, 0.1117], ["Si", 0.6667, 1.0, 0.1117], ["Si", 0.8333, 0.3333, 0.1117], ["Si", 0.0, 0.6667, 0.1117], ["Si", 0.0, 0.1667, 0.1117], ["C", 0.1667, 0.6667, 0.1257], ["C", 0.3333, 0.0, 0.1257], ["C", 0.1667, 0.1667, 0.1257], ["C", 0.3333, 0.5, 0.1257], ["C", 0.5, 0.8333, 0.1257], ["C", 0.5, 0.3333, 0.1257], ["C", 0.6667, 0.6667, 0.1257], ["C", 0.8333, 0.0, 0.1257], ["C", 0.6667, 0.1667, 0.1257], ["C", 0.8333, 0.5, 0.1257], ["C", 0.0, 0.8333, 0.1257], ["C", 0.0, 0.3333, 0.1257], ["Si", 0.1667, 0.6667, 0.1676], ["Si", 0.3333, 0.0, 0.1676], ["Si", 0.1667, 0.1667, 0.1676], ["Si", 0.3333, 0.5, 0.1676], ["Si", 0.5, 0.8333, 0.1676], ["Si", 0.5, 0.3333, 0.1676], ["Si", 0.6667, 0.6667, 0.1676], ["Si", 0.8333, 0.0, 0.1676], ["Si", 0.6667, 0.1667, 0.1676], ["Si", 0.8333, 0.5, 0.1676], ["Si", 0.0, 0.8333, 0.1676], ["Si", 0.0, 0.3333, 0.1676], ["C", 1.0, 0.5, 0.1814], ["C", 0.1667, 0.8333, 0.1814], ["C", 0.0, 0.0, 0.1814], ["C", 0.1667, 0.3333, 0.1814], ["C", 0.3333, 0.6667, 0.1814], ["C", 0.3333, 0.1667, 0.1814], ["C", 0.5, 0.5, 0.1814], ["C", 0.6667, 0.8333, 0.1814], ["C", 0.5, 1.0, 0.1814], ["C", 0.6667, 0.3333, 0.1814], ["C", 0.8333, 0.6667, 0.1814], ["C", 0.8333, 0.1667, 0.1814], ["Si", 1.0, 0.5, 0.2235], ["Si", 0.1667, 0.8333, 0.2235], ["Si", 0.0, 0.0, 0.2235], ["Si", 0.1667, 0.3333, 0.2235], ["Si", 0.3333, 0.6667, 0.2235], ["Si", 0.3333, 0.1667, 0.2235], ["Si", 0.5, 0.5, 0.2235], ["Si", 0.6667, 0.8333, 0.2235], ["Si", 0.5, 1.0, 0.2235], ["Si", 0.6667, 0.3333, 0.2235], ["Si", 0.8333, 0.6667, 0.2235], ["Si", 0.8333, 0.1667, 0.2235], ["C", 0.1667, 0.6667, 0.2375], ["C", 0.3333, 0.0, 0.2375], ["C", 0.1667, 0.1667, 0.2375], ["C", 0.3333, 0.5, 0.2375], ["C", 0.5, 0.8333, 0.2375], ["C", 0.5, 0.3333, 0.2375], ["C", 0.6667, 0.6667, 0.2375], ["C", 0.8333, 0.0, 0.2375], ["C", 0.6667, 0.1667, 0.2375], ["C", 0.8333, 0.5, 0.2375], ["C", 0.0, 0.8333, 0.2375], ["C", 0.0, 0.3333, 0.2375], ["H", 0.1667, 0.6667, 0.2612], ["H", 0.3333, 0.0, 0.2612], ["H", 0.1667, 0.1667, 0.2612], ["H", 0.3333, 0.5, 0.2612], ["H", 0.5, 0.8333, 0.2612], ["H", 0.5, 0.3333, 0.2612], ["H", 0.6667, 0.6667, 0.2612], ["H", 0.8333, 0.0, 0.2612], ["H", 0.6667, 0.1667, 0.2612], ["H", 0.8333, 0.5, 0.2612], ["H", 0.0, 0.8333, 0.2612], ["H", 0.0, 0.3333, 0.2612], ["In", 0.4926, 0.1946, 0.7857], ["O", 0.8403, 0.6746, 0.6463], ["O", 0.1383, 0.3394, 0.8246], ["O", 0.172, 0.8368, 0.6451], ["O", 0.574, 0.9843, 0.9018], ["In", 0.022, 0.6731, 0.6746], ["In", 0.7399, 0.9768, 0.8727], ["O", 0.8328, 0.6632, 0.9649], ["O", 0.5602, 0.6809, 0.696], ["O", 0.3317, 0.1726, 0.645], ["O", 0.2195, 0.5717, 0.8648], ["O", 0.957, 0.9011, 0.7964], ["In", 0.4838, 0.6938, 0.7376], ["O", 0.7091, 0.3451, 0.7676], ["O", 0.514, 0.9014, 0.7256], ["La", 0.7402, 0.2209, 0.9277], ["In", 0.8902, 0.5293, 0.787], ["O", 0.5749, 0.2389, 0.8306], ["O", 0.2242, 0.113, 0.8261], ["O", 0.3323, 0.9967, 0.6977], ["O", 0.5842, 0.2712, 0.8973], ["O", 0.5805, 0.9643, 0.8392], ["La", 0.461, 0.3569, 0.929], ["La", 0.7479, 0.1092, 0.7394], ["O", 0.8044, 0.6493, 0.9057], ["In", 0.1661, 0.0024, 0.6731], ["O", 0.8498, 0.1299, 0.7886], ["O", 0.4685, 0.3299, 0.7106], ["O", 0.3329, 0.6751, 0.9643], ["O", 0.3281, 0.6433, 0.6449], ["O", 0.6268, 0.7851, 0.775], ["In", 0.9507, 0.6177, 0.9329], ["In", 0.303, 0.8691, 0.7372], ["In", 0.8348, 0.3371, 0.6724], ["O", 0.5781, 0.0585, 0.7815], ["In", 0.5915, 0.5775, 0.7873], ["O", 0.6658, 0.3312, 0.6455], ["In", 0.8433, 0.799, 0.8339], ["O", 0.1742, 0.3296, 0.9618], ["O", 0.9974, 0.4916, 0.9626], ["In", 0.2532, 0.9603, 0.9321], ["O", 0.0403, 0.8082, 0.848], ["In", 0.5177, 0.0898, 0.8675], ["O", 0.3043, 0.9809, 0.8801], ["O", 0.1288, 0.0416, 0.9124], ["In", 0.0237, 0.1424, 0.9352], ["O", 0.6595, 0.8266, 0.9642], ["O", 0.749, 0.5845, 0.8161], ["In", 0.4929, 0.1869, 0.6752], ["In", 0.9845, 0.1527, 0.6756], ["In", 0.205, 0.5543, 0.8032], ["O", 0.4925, 0.997, 0.961], ["In", 0.2771, 0.2639, 0.7381], ["O", 0.2006, 0.6908, 0.7056], ["In", 0.6843, 0.4257, 0.7257], ["O", 0.4183, 0.5807, 0.8166], ["O", 0.9082, 0.4354, 0.8288], ["O", 0.6581, 0.334, 0.961], ["O", 0.6629, 0.2232, 0.7042], ["O", 0.8547, 0.1642, 0.9635], ["In", 0.1267, 0.0261, 0.8679], ["O", 0.8299, 0.9811, 0.9135], ["In", 0.4928, 0.8513, 0.7999], ["La", 0.1878, 0.5172, 0.9266], ["In", 0.3415, 0.3415, 0.8282], ["O", 0.6599, 0.8439, 0.6442], ["In", 0.4485, 0.6175, 0.8655], ["O", 0.8871, 0.5096, 0.7046], ["La", 0.3524, 0.4455, 0.6755], ["O", 0.4404, 0.6471, 0.9103], ["O", 0.1427, 0.8167, 0.9648], ["O", 0.4242, 0.3517, 0.7833], ["In", 0.0296, 0.1272, 0.8035], ["O", 0.8291, 0.9764, 0.7049], ["O", 0.5056, 0.509, 0.9639], ["O", 0.038, 0.4602, 0.7719], ["O", 0.1496, 0.32, 0.6446], ["O", 0.2998, 0.0163, 0.7682], ["O", 0.9398, 0.0231, 0.8492], ["O", 0.7142, 0.61, 0.7485], ["La", 0.4582, 0.8412, 0.674], ["O", 0.9922, 0.995, 0.6455], ["In", 0.7463, 0.1937, 0.8172], ["O", 0.9972, 0.504, 0.6454], ["In", 0.1937, 0.7556, 0.8664], ["O", 0.5033, 0.0267, 0.6438], ["O", 0.8361, 0.1716, 0.6456], ["In", 0.5034, 0.8311, 0.937], ["O", 0.0873, 0.2958, 0.9004], ["O", 0.9648, 0.2984, 0.705], ["O", 0.9182, 0.4515, 0.8997], ["O", 0.521, 0.5019, 0.643], ["O", 0.0913, 0.1268, 0.7592], ["In", 0.8034, 0.8014, 0.9362], ["In", 0.0979, 0.4926, 0.728], ["O", 0.0383, 0.7316, 0.768], ["La", 0.7391, 0.4653, 0.866], ["O", 0.7946, 0.1982, 0.8646], ["In", 0.7726, 0.7919, 0.6745], ["O", 0.6678, 0.7612, 0.8587], ["O", 0.1616, 0.7378, 0.9123], ["O", 0.3319, 0.1546, 0.9611], ["O", 0.4538, 0.4217, 0.8674], ["O", 0.1756, 0.1811, 0.696], ["O", 0.9847, 0.828, 0.6966], ["In", 0.1525, 0.8864, 0.802], ["O", 0.9818, 0.9738, 0.9645], ["In", 0.0153, 0.3654, 0.8636], ["La", 0.9173, 0.8621, 0.7447], ["O", 0.2956, 0.4748, 0.7308], ["O", 0.3331, 0.7148, 0.7678], ["O", 0.2619, 0.7754, 0.8206]]}, "definitions": "The barrier for holes is the channel's valence edge less the insulator's, and that for electrons is the insulator's conduction edge less the channel's. By our own rule, the glass's valence edge passes over one filled level for every 20 anions, which in oxides usually puts it 0.2 to 0.7 eV under the highest, and with nitrogen can put it further. Its conduction edge passes over up to as many empty levels that are spread over fewer than ten atoms.", "run_times": ["r²SCAN and HSE06 on the channel's crystal (8 atoms): 8 s on 16 vCPUs (Intel Xeon).", "melt, quench and vibrations of the glass with PET-MAD, 6 runs (110 atoms): 834 to 1,153 s each on 4 vCPUs (Intel Xeon).", "r²SCAN relaxation of the glass in the DFT code, 6 runs (110 atoms): 163 to 472 s each on 16 vCPUs (AMD EPYC, Intel Xeon).", "levels of the glass in the DFT code, once with HSE06 and twice with dielectric-dependent PBE0, 6 runs (110 atoms): 335 to 518 s each on 16 vCPUs (AMD EPYC).", "melt and quench of the insulator on the channel with PET-MAD, 10 runs (280 atoms): 1,301 to 2,198 s each on 16 vCPUs (AMD EPYC).", "r²SCAN relaxation of the stack in the DFT code, 10 runs (376 atoms): 198 to 679 s each on 16 vCPUs (AMD EPYC, Intel Xeon)."]}